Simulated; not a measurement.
{"material": "AlP₀.₆₂₅Sb₀.₃₇₅/Ge₀.₈₇₅Sn₀.₁₂₅ on Ge₀.₉₀₆₂₅Sn₀.₀₉₃₇₅(110)", "family": "junctions between semiconductors of different families", "design": {"substrate": "Ge0.90625Sn0.09375", "face": "110", "first": "AlP0.625Sb0.375", "second": "Ge0.875Sn0.125"}, "junction": "AlP₀.₆₂₅Sb₀.₃₇₅/Ge₀.₈₇₅Sn₀.₁₂₅ on Ge₀.₉₀₆₂₅Sn₀.₀₉₃₇₅(110)", "substrate": "Ge0.90625Sn0.09375", "face": "110", "method": "VASP. Each layer is strained to the substrate's lattice and relaxed in r²SCAN+rVV10. Its band edges are HSE06's, plus the shift that spin–orbit coupling gives the valence edge in r²SCAN. A superlattice of the two, relaxed in r²SCAN, lines them up. An alloy's conduction edge is the centre of its lowest unfolded valley. Its valence edge comes from the centre of its cell's three top levels, split again by the standard three-band formula, with its parents' calculated splitting under this strain and the cell's own strength of spin–orbit coupling.", "check_against_measurements": {"summary": "Against 14 measured junctions between families, the barrier for holes missed by 0.38 eV on average and by up to 0.75. Ten have germanium or its tin alloy as one side, six of them from one laboratory, and all ten steps came out too large in size. Only two join a III–V to a II–VI, and both came out about 0.2 eV too small. The other two, with silicon and copper chloride, came out 0.6 eV too small, and silicon-rich layers were left out of these rules after that was seen. Ten were measured on (001), where the offset depends on the interface's make-up, and all were calculated on (110). Barriers for electrons missed by 0.34 on average, their changes were no better than predicting none, and the gaps weren't scored.", "properties": {"barrier for holes": {"bar": "missed, with values 0.38 eV off on average against a bar of 0.34, though its error in a change is 0.17 where predicting no change has 0.49", "least_change_taken_as_resolved": "0.65 eV"}}, "failed": {"barrier for electrons": "an error in a change of 0.34 eV, against a bar of 0.17 and 0.33 for predicting no change"}}, "limits": "The atoms are at rest and the interfaces abrupt. Each layer is taken as coherent and uniform, whether or not it could be grown so. This method's gaps are mostly too small, by up to about 0.3 eV in cubic III–V compounds, 0.5 in cubic II–VI ones and 0.9 in ZnO, so it can close a narrow gap that is really open. Real interfaces between families mix and dope each other, which is left out. Against the centre of the top levels in cells of 256 atoms, in r²SCAN without spin–orbit coupling, an alloy's valence edge was mostly within 0.04 eV, but up to 0.12 too low in alloys of very unlike anions, whose highest, partly localised level lay up to 0.18 above it. The small cell also mixes the valleys, so the conduction edge can lie 0.3 eV above the cell's lowest level, and is then uncertain by about 0.1.", "definition": "A barrier is the step in energy that a carrier meets in passing from the first layer into the second, as the mean of the superlattice's two interfaces. For electrons it is the second layer's conduction edge less the first's, and for holes the first layer's valence edge less the second's.", "barriers_eV": {"HSE06": {"electrons": -0.115, "holes": -1.005}, "HSE06 with spin–orbit coupling": {"electrons": -0.115, "holes": -1.003}}, "alignment_as_calculated": "of type I, with both carriers in the second layer, though its smaller barrier is near enough to zero for the method's error to change the type", "first_layer": {"material": "AlP0.625Sb0.375", "cell": "one special quasirandom structure of 32 atoms", "unstrained_a_by_Vegards_law_A": 5.726, "mean_strain_in_plane_percent": 0.12, "strain_along_growth_axis_percent": -0.28, "mean_tensile_stress_in_plane_GPa": 0.4, "mean_bond_lengths_A": {"Al–P": 2.405, "Al–Sb": 2.617}, "band_gap_eV": {"HSE06": 1.538, "HSE06 with spin–orbit coupling": 1.42}, "HSE06_valleys_above_conduction_edge_eV": {"X": [0.07, 0.07, 0.0], "Δ": [0.18, 0.18, 0.11], "L": [0.85, 0.85, 0.86, 0.87], "Γ": [1.17]}, "splitting_of_top_two_valence_bands_from_its_parents_under_this_strain_eV": 0.01, "small_cells_own_highest_level_above_the_valence_edge_eV": 0.21, "structure_before_relaxing": {"cell_A": [[8.108, 0.0, 0.0], [0.0, 11.466, 0.0], [0.0, 0.0, 8.092]], "symbols": ["Al", "P", "Al", "P", "Al", "P", "Al", "P", "Al", "P", "Al", "P", "Al", "P", "Al", "Sb", "Al", "P", "Al", "P", "Al", "P", "Al", "Sb", "Al", "Sb", "Al", "Sb", "Al", "Sb", "Al", "Sb"], "positions_A": [[0.0, 0.0, 1.011], [0.0, 1.433, 3.034], [2.027, 2.866, 3.034], [2.027, 4.3, 1.011], [0.0, 0.0, 5.057], [0.0, 1.433, 7.08], [2.027, 2.866, 7.08], [2.027, 4.3, 5.057], [0.0, 5.733, 1.011], [0.0, 7.166, 3.034], [2.027, 8.6, 3.034], [2.027, 10.033, 1.011], [0.0, 5.733, 5.057], [0.0, 7.166, 7.08], [2.027, 8.6, 7.08], [2.027, 10.033, 5.057], [4.054, 0.0, 1.011], [4.054, 1.433, 3.034], [6.081, 2.866, 3.034], [6.081, 4.3, 1.011], [4.054, 0.0, 5.057], [4.054, 1.433, 7.08], [6.081, 2.866, 7.08], [6.081, 4.3, 5.057], [4.054, 5.733, 1.011], [4.054, 7.166, 3.034], [6.081, 8.6, 3.034], [6.081, 10.033, 1.011], [4.054, 5.733, 5.057], [4.054, 7.166, 7.08], [6.081, 8.6, 7.08], [6.081, 10.033, 5.057]]}, "structure_after_relaxing": {"cell_A": [[8.108, 0.0, 0.0], [0.0, 11.466, 0.0], [0.0, 0.0, 8.075]], "symbols": ["Al", "P", "Al", "P", "Al", "P", "Al", "P", "Al", "P", "Al", "P", "Al", "P", "Al", "Sb", "Al", "P", "Al", "P", "Al", "P", "Al", "Sb", "Al", "Sb", "Al", "Sb", "Al", "Sb", "Al", "Sb"], "positions_A": [[0.134, 0.156, 1.009], [0.041, 1.522, 2.976], [2.0, 2.894, 3.011], [1.986, 4.219, 1.009], [0.009, 0.318, 5.047], [0.041, 1.522, 7.118], [2.0, 2.894, 7.083], [1.948, 4.199, 5.047], [0.025, 5.648, 1.009], [0.076, 7.074, 2.979], [1.885, 8.641, 2.86], [1.968, 10.13, 1.009], [0.159, 5.795, 5.047], [0.076, 7.074, 7.115], [1.885, 8.641, 7.234], [1.987, 10.104, 5.047], [3.89, 0.098, 1.009], [4.005, 1.519, 2.977], [6.097, 2.761, 2.875], [6.14, 4.219, 1.009], [4.044, 0.254, 5.047], [4.005, 1.519, 7.117], [6.097, 2.761, 7.219], [6.117, 4.24, 5.047], [4.06, 5.406, 1.009], [4.012, 7.104, 2.975], [6.254, 8.462, 3.026], [6.107, 10.107, 1.009], [3.857, 5.561, 5.047], [4.012, 7.104, 7.119], [6.254, 8.462, 7.068], [6.124, 10.114, 5.047]]}}, "second_layer": {"material": "Ge0.875Sn0.125", "cell": "one special quasirandom structure of 32 atoms", "unstrained_a_by_Vegards_law_A": 5.761, "mean_strain_in_plane_percent": -0.49, "strain_along_growth_axis_percent": 0.43, "mean_tensile_stress_in_plane_GPa": -0.9, "mean_bond_lengths_A": {"Ge–Ge": 2.461, "Ge–Sn": 2.585, "Sn–Sn": 2.706}, "band_gap_eV": {"HSE06": 0.418, "HSE06 with spin–orbit coupling": 0.302}, "HSE06_valleys_above_conduction_edge_eV": {"Γ": [0.0], "L": [0.23, 0.16, 0.1, 0.1], "Δ": [0.52, 0.51, 0.43], "X": [0.67, 0.61, 0.55]}, "splitting_of_top_two_valence_bands_from_its_parents_under_this_strain_eV": 0.041, "small_cells_own_highest_level_above_the_valence_edge_eV": 0.016, "structure_before_relaxing": {"cell_A": [[8.108, 0.0, 0.0], [0.0, 11.466, 0.0], [0.0, 0.0, 8.171]], "symbols": ["Ge", "Ge", "Ge", "Ge", "Ge", "Ge", "Ge", "Sn", "Ge", "Ge", "Ge", "Ge", "Ge", "Sn", "Ge", "Sn", "Ge", "Ge", "Ge", "Ge", "Ge", "Ge", "Ge", "Ge", "Ge", "Ge", "Ge", "Ge", "Ge", "Ge", "Sn", "Ge"], "positions_A": [[0.0, 0.0, 1.021], [0.0, 1.433, 3.064], [2.027, 2.866, 3.064], [2.027, 4.3, 1.021], [0.0, 0.0, 5.107], [0.0, 1.433, 7.15], [2.027, 2.866, 7.15], [2.027, 4.3, 5.107], [0.0, 5.733, 1.021], [0.0, 7.166, 3.064], [2.027, 8.6, 3.064], [2.027, 10.033, 1.021], [0.0, 5.733, 5.107], [0.0, 7.166, 7.15], [2.027, 8.6, 7.15], [2.027, 10.033, 5.107], [4.054, 0.0, 1.021], [4.054, 1.433, 3.064], [6.081, 2.866, 3.064], [6.081, 4.3, 1.021], [4.054, 0.0, 5.107], [4.054, 1.433, 7.15], [6.081, 2.866, 7.15], [6.081, 4.3, 5.107], [4.054, 5.733, 1.021], [4.054, 7.166, 3.064], [6.081, 8.6, 3.064], [6.081, 10.033, 1.021], [4.054, 5.733, 5.107], [4.054, 7.166, 7.15], [6.081, 8.6, 7.15], [6.081, 10.033, 5.107]]}, "structure_after_relaxing": {"cell_A": [[8.108, 0.0, 0.0], [0.0, 11.466, 0.0], [0.0, 0.0, 8.183]], "symbols": ["Ge", "Ge", "Ge", "Ge", "Ge", "Ge", "Ge", "Sn", "Ge", "Ge", "Ge", "Ge", "Ge", "Sn", "Ge", "Sn", "Ge", "Ge", "Ge", "Ge", "Ge", "Ge", "Ge", "Ge", "Ge", "Ge", "Ge", "Ge", "Ge", "Ge", "Sn", "Ge"], "positions_A": [[0.001, 0.004, 1.043], [-0.014, 1.455, 3.039], [2.04, 2.776, 2.983], [2.041, 4.245, 1.057], [-0.062, 0.103, 5.097], [-0.032, 1.43, 7.191], [2.024, 2.795, 7.249], [2.036, 4.252, 5.088], [-0.005, 5.61, 1.122], [-0.034, 7.157, 3.027], [2.025, 8.522, 2.985], [2.047, 10.04, 1.046], [-0.083, 5.714, 4.999], [0.052, 7.08, 7.185], [2.122, 8.591, 7.256], [2.043, 10.039, 5.105], [4.06, 0.023, 1.058], [4.065, 1.453, 3.039], [6.06, 2.871, 3.052], [6.065, 4.268, 1.041], [4.119, 0.125, 5.083], [4.082, 1.433, 7.192], [6.079, 2.893, 7.178], [6.056, 4.282, 5.096], [4.059, 5.689, 1.042], [4.082, 7.165, 3.04], [6.078, 8.633, 3.046], [6.072, 10.128, 1.124], [4.118, 5.793, 5.102], [4.02, 7.092, 7.196], [6.008, 8.72, 7.162], [6.069, 10.144, 5.0]]}}, "superlattice_before_relaxing": {"cell_A": [[8.108, 0.0, 0.0], [0.0, 11.466, 0.0], [0.0, 0.0, 32.516]], "symbols": ["Al", "P", "Al", "P", "Al", "P", "Al", "P", "Al", "P", "Al", "P", "Al", "P", "Al", "Sb", "Al", "P", "Al", "P", "Al", "P", "Al", "Sb", "Al", "Sb", "Al", "Sb", "Al", "Sb", "Al", "Sb", "Al", "P", "Al", "P", "Al", "P", "Al", "P", "Al", "P", "Al", "P", "Al", "P", "Al", "Sb", "Al", "P", "Al", "P", "Al", "P", "Al", "Sb", "Al", "Sb", "Al", "Sb", "Al", "Sb", "Al", "Sb", "Ge", "Ge", "Ge", "Ge", "Ge", "Ge", "Ge", "Sn", "Ge", "Ge", "Ge", "Ge", "Ge", "Sn", "Ge", "Sn", "Ge", "Ge", "Ge", "Ge", "Ge", "Ge", "Ge", "Ge", "Ge", "Ge", "Ge", "Ge", "Ge", "Ge", "Sn", "Ge", "Ge", "Ge", "Ge", "Ge", "Ge", "Ge", "Ge", "Sn", "Ge", "Ge", "Ge", "Ge", "Ge", "Sn", "Ge", "Sn", "Ge", "Ge", "Ge", "Ge", "Ge", "Ge", "Ge", "Ge", "Ge", "Ge", "Ge", "Ge", "Ge", "Ge", "Sn", "Ge"], "positions_A": [[0.134, 0.156, 1.009], [0.041, 1.522, 2.976], [2.0, 2.894, 3.011], [1.986, 4.219, 1.009], [0.009, 0.318, 5.047], [0.041, 1.522, 7.118], [2.0, 2.894, 7.083], [1.948, 4.199, 5.047], [0.025, 5.648, 1.009], [0.076, 7.074, 2.979], [1.885, 8.641, 2.86], [1.968, 10.13, 1.009], [0.159, 5.795, 5.047], [0.076, 7.074, 7.115], [1.885, 8.641, 7.234], [1.987, 10.104, 5.047], [3.89, 0.098, 1.009], [4.005, 1.519, 2.977], [6.097, 2.761, 2.875], [6.14, 4.219, 1.009], [4.044, 0.254, 5.047], [4.005, 1.519, 7.117], [6.097, 2.761, 7.219], [6.117, 4.24, 5.047], [4.06, 5.406, 1.009], [4.012, 7.104, 2.975], [6.254, 8.462, 3.026], [6.107, 10.107, 1.009], [3.857, 5.561, 5.047], [4.012, 7.104, 7.119], [6.254, 8.462, 7.068], [6.124, 10.114, 5.047], [0.134, 0.156, 9.085], [0.041, 1.522, 11.051], [2.0, 2.894, 11.086], [1.986, 4.219, 9.085], [0.009, 0.318, 13.122], [0.041, 1.522, 15.193], [2.0, 2.894, 15.158], [1.948, 4.199, 13.122], [0.025, 5.648, 9.085], [0.076, 7.074, 11.054], [1.885, 8.641, 10.936], [1.968, 10.13, 9.085], [0.159, 5.795, 13.122], [0.076, 7.074, 15.19], [1.885, 8.641, 15.309], [1.987, 10.104, 13.122], [3.89, 0.098, 9.085], [4.005, 1.519, 11.052], [6.097, 2.761, 10.951], [6.14, 4.219, 9.085], [4.044, 0.254, 13.122], [4.005, 1.519, 15.192], [6.097, 2.761, 15.294], [6.117, 4.24, 13.122], [4.06, 5.406, 9.085], [4.012, 7.104, 11.05], [6.254, 8.462, 11.102], [6.107, 10.107, 9.085], [3.857, 5.561, 13.122], [4.012, 7.104, 15.194], [6.254, 8.462, 15.143], [6.124, 10.114, 13.122], [0.001, 0.004, 17.193], [8.093, 1.455, 19.19], [2.04, 2.776, 19.133], [2.041, 4.245, 17.207], [8.045, 0.103, 21.247], [8.075, 1.43, 23.342], [2.024, 2.795, 23.4], [2.036, 4.252, 21.238], [8.103, 5.61, 17.272], [8.074, 7.157, 19.177], [2.025, 8.522, 19.136], [2.047, 10.04, 17.196], [8.025, 5.714, 21.15], [0.052, 7.08, 23.335], [2.122, 8.591, 23.406], [2.043, 10.039, 21.255], [4.06, 0.023, 17.208], [4.065, 1.453, 19.189], [6.06, 2.871, 19.202], [6.065, 4.268, 17.192], [4.119, 0.125, 21.234], [4.082, 1.433, 23.342], [6.079, 2.893, 23.328], [6.056, 4.282, 21.246], [4.059, 5.689, 17.192], [4.082, 7.165, 19.19], [6.078, 8.633, 19.196], [6.072, 10.128, 17.274], [4.118, 5.793, 21.253], [4.02, 7.092, 23.346], [6.008, 8.72, 23.313], [6.069, 10.144, 21.151], [0.001, 0.004, 25.376], [8.093, 1.455, 27.372], [2.04, 2.776, 27.316], [2.041, 4.245, 25.39], [8.045, 0.103, 29.43], [8.075, 1.43, 31.524], [2.024, 2.795, 31.582], [2.036, 4.252, 29.421], [8.103, 5.61, 25.454], [8.074, 7.157, 27.36], [2.025, 8.522, 27.318], [2.047, 10.04, 25.378], [8.025, 5.714, 29.332], [0.052, 7.08, 31.518], [2.122, 8.591, 31.589], [2.043, 10.039, 29.438], [4.06, 0.023, 25.391], [4.065, 1.453, 27.371], [6.06, 2.871, 27.385], [6.065, 4.268, 25.374], [4.119, 0.125, 29.416], [4.082, 1.433, 31.525], [6.079, 2.893, 31.511], [6.056, 4.282, 29.429], [4.059, 5.689, 25.375], [4.082, 7.165, 27.373], [6.078, 8.633, 27.378], [6.072, 10.128, 25.457], [4.118, 5.793, 29.435], [4.02, 7.092, 31.529], [6.008, 8.72, 31.495], [6.069, 10.144, 29.333]]}, "superlattice_after_relaxing": {"cell_A": [[8.108, 0.0, 0.0], [0.0, 11.466, 0.0], [0.0, 0.0, 32.516]], "symbols": ["Al", "P", "Al", "P", "Al", "P", "Al", "P", "Al", "P", "Al", "P", "Al", "P", "Al", "Sb", "Al", "P", "Al", "P", "Al", "P", "Al", "Sb", "Al", "Sb", "Al", "Sb", "Al", "Sb", "Al", "Sb", "Al", "P", "Al", "P", "Al", "P", "Al", "P", "Al", "P", "Al", "P", "Al", "P", "Al", "Sb", "Al", "P", "Al", "P", "Al", "P", "Al", "Sb", "Al", "Sb", "Al", "Sb", "Al", "Sb", "Al", "Sb", "Ge", "Ge", "Ge", "Ge", "Ge", "Ge", "Ge", "Sn", "Ge", "Ge", "Ge", "Ge", "Ge", "Sn", "Ge", "Sn", "Ge", "Ge", "Ge", "Ge", "Ge", "Ge", "Ge", "Ge", "Ge", "Ge", "Ge", "Ge", "Ge", "Ge", "Sn", "Ge", "Ge", "Ge", "Ge", "Ge", "Ge", "Ge", "Ge", "Sn", "Ge", "Ge", "Ge", "Ge", "Ge", "Sn", "Ge", "Sn", "Ge", "Ge", "Ge", "Ge", "Ge", "Ge", "Ge", "Ge", "Ge", "Ge", "Ge", "Ge", "Ge", "Ge", "Sn", "Ge"], "positions_A": [[0.162, 0.068, 1.054], [0.057, 1.454, 3.007], [2.025, 2.813, 3.074], [2.032, 4.129, 1.071], [0.01, 0.239, 5.068], [0.042, 1.438, 7.14], [2.007, 2.805, 7.108], [1.955, 4.124, 5.093], [0.016, 5.466, 1.184], [0.096, 6.96, 3.084], [1.89, 8.534, 2.865], [2.021, 10.026, 1.019], [0.168, 5.708, 5.13], [0.076, 6.998, 7.165], [1.888, 8.557, 7.23], [1.983, 10.018, 5.042], [3.895, 0.053, 1.154], [4.0, 1.446, 3.097], [6.081, 2.655, 2.857], [6.089, 4.145, 0.994], [4.048, 0.151, 5.115], [4.01, 1.433, 7.155], [6.098, 2.68, 7.214], [6.129, 4.153, 5.029], [4.05, 5.427, 0.857], [4.01, 6.999, 2.935], [6.263, 8.315, 3.07], [6.095, 10.104, 1.188], [3.869, 5.473, 5.038], [4.019, 7.023, 7.119], [6.259, 8.384, 7.1], [6.133, 10.018, 5.066], [0.133, 0.068, 9.103], [0.042, 1.449, 11.059], [2.003, 2.817, 11.071], [1.989, 4.148, 9.089], [0.004, 0.252, 13.138], [0.02, 1.452, 15.23], [2.015, 2.825, 15.136], [1.945, 4.109, 13.099], [0.022, 5.564, 9.108], [0.075, 6.992, 11.063], [1.884, 8.556, 10.923], [1.971, 10.044, 9.076], [0.149, 5.7, 13.109], [0.039, 7.05, 15.118], [1.861, 8.566, 15.251], [1.979, 10.04, 13.081], [3.892, 0.012, 9.104], [4.004, 1.446, 11.045], [6.096, 2.679, 10.934], [6.137, 4.145, 9.077], [4.045, 0.167, 13.092], [4.024, 1.431, 15.148], [6.077, 2.696, 15.302], [6.121, 4.141, 13.11], [4.061, 5.341, 9.109], [4.01, 7.014, 11.114], [6.254, 8.375, 11.143], [6.105, 10.019, 9.122], [3.866, 5.455, 13.198], [4.031, 7.096, 15.232], [6.26, 8.492, 15.239], [6.125, 10.049, 13.149], [-0.013, 0.064, 17.204], [8.074, 1.539, 19.185], [2.021, 2.852, 19.049], [2.019, 4.329, 17.111], [8.047, 0.186, 21.239], [8.079, 1.53, 23.322], [2.02, 2.903, 23.38], [2.049, 4.317, 21.182], [8.096, 5.755, 17.146], [8.062, 7.289, 19.096], [2.027, 8.635, 19.132], [1.989, 10.095, 17.153], [8.034, 5.789, 21.053], [0.058, 7.154, 23.264], [2.118, 8.683, 23.414], [2.048, 10.13, 21.262], [4.058, 0.002, 17.099], [4.083, 1.53, 19.071], [6.08, 2.98, 19.228], [6.092, 4.299, 17.186], [4.109, 0.24, 21.171], [4.078, 1.538, 23.303], [6.082, 2.991, 23.334], [6.05, 4.379, 21.264], [4.067, 5.659, 17.395], [4.091, 7.278, 19.242], [6.072, 8.777, 19.172], [6.112, 10.071, 17.1], [4.111, 5.892, 21.274], [4.011, 7.178, 23.354], [6.005, 8.798, 23.279], [6.057, 10.253, 21.138], [-0.002, 0.103, 25.351], [8.088, 1.534, 27.36], [2.034, 2.856, 27.323], [2.035, 4.336, 25.39], [8.048, 0.189, 29.419], [8.094, 1.47, 31.526], [2.017, 2.854, 31.552], [2.039, 4.37, 29.412], [8.1, 5.714, 25.425], [8.07, 7.262, 27.342], [2.027, 8.62, 27.319], [2.041, 10.14, 25.38], [8.031, 5.837, 29.335], [0.051, 7.059, 31.622], [2.106, 8.628, 31.592], [2.045, 10.124, 29.456], [4.06, 0.12, 25.358], [4.066, 1.535, 27.363], [6.063, 2.962, 27.402], [6.067, 4.356, 25.384], [4.111, 0.23, 29.434], [4.069, 1.468, 31.59], [6.092, 2.916, 31.469], [6.054, 4.4, 29.434], [4.058, 5.772, 25.363], [4.087, 7.269, 27.321], [6.075, 8.744, 27.34], [6.075, 10.222, 25.413], [4.109, 5.916, 29.365], [3.996, 7.07, 31.515], [5.997, 8.678, 31.366], [6.06, 10.239, 29.306]]}, "run_times": ["r²SCAN+rVV10 relaxation of a strained layer in VASP, 2 runs (32 atoms): 1,420 to 2,517 s each on 16 vCPUs (AMD EPYC).", "r²SCAN and HSE06 levels of a strained layer in VASP, 2 runs (32 atoms): 1,341 to 4,395 s each on 16 vCPUs (AMD EPYC).", "r²SCAN levels of a strained layer, without and with spin–orbit coupling, in VASP, 2 runs (32 atoms): 445 to 1,200 s each on 16 vCPUs (AMD EPYC, Intel Xeon).", "r²SCAN relaxation of the superlattice in VASP (128 atoms): 2,400 s on 60 vCPUs (AMD EPYC)."]}